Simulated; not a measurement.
{"molecule": "Co(acac)3", "what": "The cross section and rate for the ionisation of tris(acetylacetonato)cobalt by electrons, with its polarisability, in the gas", "formula": "C15H21CoO6", "ligands": {"acac": "acetylacetonato"}, "about": "Each species is calculated as one molecule in vacuum, in its lowest form found. Molecules are chosen to fill series, and some have never been made.", "series": ["The ions of M(acac)3, in the gas", "The ions of CoX3, in the gas", "The ions of Co(acac)ₙ, in the gas"], "method": {"structure": "The lowest form found of the neutral, a singlet, from starts that the learned potential OrbMol-v2 proposed. It was relaxed in ωB97X-D3(BJ), in PySCF.", "cross_section": "The binary-encounter-Bethe (BEB) model of Kim and Rudd (Phys. Rev. A 50, 3954), a formula with no fitted constant, on the binding and kinetic energies of Hartree–Fock orbitals from PySCF 2.15.1. Those are in def2-TZVP. The level with the largest share (96%) of the orbital that ωB97X-D3(BJ)'s ion lacks is moved to ωB97M-V's vertical ionisation energy, as is any that lies above that, and the others keep Hartree–Fock's energies, which are often too deep. The rates depend strongly on those levels, so they're rougher than the peak. It's the total over all the ions that a collision gives, but leaves out excitation followed by autoionisation. Orbitals of like energies are listed together. Atoms beyond Ne have that basis uncontracted, and SBKJC core potentials, after Huo and Kim (Chem. Phys. Lett. 319, 576). Ionisation from those cores is left out.", "on_G₀W₀'s_levels": "The same sum, on ωB97X-D3(BJ)'s orbitals in that basis, with their binding energies from PySCF's G₀W₀ (density-fitted, by analytic continuation), and with no level moved. Each estimates a band of the photoelectron spectrum, without spin–orbit coupling, though beyond about 20 eV a real band often breaks up into satellites. Levels that DFT puts deeper than 40 eV only keep DFT's energies, and are marked so. A level's make-up is Löwdin's, in the free atoms' orbitals.", "dipole_and_polarisability": "ωB97M-V without its VV10 term, in PySCF, with all electrons in x2c-TZVPPall and diffuse functions. The polarisability is the electronic part alone, from the dipole in small static fields."}, "checks_against_measurements": ["On 1 measured peak cross section of a transition metal's compound, BEB on Hartree–Fock's levels is off by 0.30 Å² (2.0%), but that is too few to judge. BEB on G₀W₀'s levels is off by 9.7%.", "The rates, and the cross sections away from the peak, aren't checked.", "On 23 measured first photoelectron bands of transition metals' compounds (mostly closed shells), G₀W₀ is off by a mean of 0.25 eV (2.6%) and at most 0.7 eV, which passes the limit of 5% that was set beforehand. Their deeper levels aren't checked.", "On 16 measured polarisabilities (of hydrides, halides, three metallocenes and OsO4), ωB97M-V is off by a mean of 0.31 Å³ (3.6%), which passes the limit of 6% that was set beforehand, as do its trends. It had no case like this one, so this counts as unchecked."], "vertical_ionisation_energy_eV": {"ωB97M-V": 7.94, "PBE0-D3(BJ)": 7.57, "r²SCAN-D4": 7.03, "B2GP-PLYP-D3(BJ)": 8.0}, "Hartree–Fock_orbitals_[binding_eV,kinetic_eV,electrons]": [[8.8, 39.4, 6, "moved to the ionisation energy"], [11.2, 60.0, 2], [11.7, 60.5, 4], [12.6, 60.6, 4], [12.9, 57.9, 2], [13.2, 53.0, 4], [13.6, 44.6, 2], [13.7, 58.7, 2], [14.0, 45.1, 4], [14.6, 35.0, 6], [14.9, 50.4, 4], [15.1, 29.4, 6], [15.4, 42.4, 2], [15.8, 32.2, 4], [16.0, 39.0, 4], [16.1, 46.5, 4], [16.4, 35.5, 2], [16.4, 42.8, 4], [17.6, 60.0, 6], [18.6, 50.0, 6], [18.8, 112.5, 4], [19.5, 174.6, 2], [20.2, 127.3, 4], [21.1, 61.2, 2], [21.7, 47.8, 6], [25.8, 37.7, 6], [27.3, 40.1, 6], [28.7, 44.7, 6], [37.2, 71.0, 10], [37.9, 67.0, 2], [84.3, 116.6, 6], [127.8, 61.2, 2], [306.3, 435.9, 30], [558.7, 794.4, 12]], "BEB_cross_section_Å²": {"8 eV": 0.0312, "10 eV": 1.25, "12 eV": 2.48, "15 eV": 5.26, "20 eV": 13.5, "30 eV": 27.2, "50 eV": 40.1, "70 eV": 43.9, "100 eV": 44.0, "200 eV": 36.6, "500 eV": 22.3, "1000 eV": 13.8}, "its_peak": {"eV": 84, "Å²": 44.4}, "BEB_rate_coefficient_for_Maxwellian_electrons_m³_per_s": {"kT = 2 eV": {"value": 1.5e-15, "with_the_methods'_highest_and_lowest_ionisation_energies": [1.4e-15, 2.6e-15]}, "kT = 3 eV": {"value": 9.2e-15, "with_the_methods'_highest_and_lowest_ionisation_energies": [9e-15, 1.3e-14]}, "kT = 5 eV": {"value": 5.3e-14, "with_the_methods'_highest_and_lowest_ionisation_energies": [5.3e-14, 6.4e-14]}, "kT = 10 eV": {"value": 2.8e-13, "with_the_methods'_highest_and_lowest_ionisation_energies": [2.8e-13, 3e-13]}}, "on_G₀W₀'s_levels": {"G₀W₀_levels_[binding_eV,kinetic_eV,electrons,make-up]": [[8.1, 52.9, 4, "57% C 2p, 37% O 2p"], [8.3, 45.5, 2, "58% C 2p, 39% O 2p"], [9.4, 63.3, 2, "67% O 2p, 28% C 2p"], [9.5, 154.8, 2, "50% Co 3d, 35% O 2p"], [9.9, 132.1, 4, "41% Co 3d, 33% O 2p"], [10.0, 69.6, 4, "62% O 2p, 26% C 2p"], [10.7, 105.9, 4, "41% O 2p, 31% Co 3d"], [10.9, 83.5, 2, "53% O 2p, 20% C 2p"], [11.8, 66.6, 4, "44% O 2p, 32% C 2p"], [12.3, 43.7, 2, "44% C 2p, 35% O 2p"], [12.7, 51.7, 4, "40% C 2p, 34% O 2p"], [12.7, 73.8, 2, "31% C 2p, 29% O 2p"], [13.4, 38.5, 6, "54% C 2p, 31% H 1s"], [13.9, 42.9, 10, "50% C 2p, 28% H 1s"], [14.1, 31.2, 2, "56% C 2p, 34% H 1s"], [14.2, 45.4, 6, "51% C 2p, 33% O 2p"], [14.7, 31.8, 6, "59% C 2p, 21% H 1s"], [14.7, 39.1, 2, "50% C 2p, 24% O 2p"], [15.0, 36.3, 4, "56% C 2p, 22% O 2p"], [15.9, 39.9, 6, "54% C 2p"], [16.2, 54.6, 4, "41% O 2p, 39% C 2p"], [16.4, 48.6, 2, "47% O 2p, 39% C 2p"], [17.0, 59.4, 4, "40% O 2p"], [18.2, 50.9, 2, "51% O 2p"], [19.0, 48.2, 6, "38% C 2p, 27% C 2s"], [22.3, 38.7, 6, "44% C 2s, 30% C 2p"], [23.6, 41.2, 6, "48% C 2s, 22% C 2p"], [24.3, 45.6, 6, "54% C 2s, 21% C 2p"], [31.0, 71.8, 10, "58% O 2s"], [31.6, 67.4, 2, "54% O 2s"], [70.0, 115.1, 6, "99% Co 3p", "DFT's"], [108.1, 60.5, 2, "98% Co 3s", "DFT's"], [280.2, 435.4, 30, "99% C 1s", "DFT's"], [522.7, 793.8, 12, "100% O 1s", "DFT's"]], "BEB_cross_section_Å²": {"10 eV": 0.96, "12 eV": 2.9, "15 eV": 7.34, "20 eV": 18.0, "30 eV": 34.0, "50 eV": 48.4, "70 eV": 52.3, "100 eV": 52.1, "200 eV": 43.1, "500 eV": 26.2, "1000 eV": 16.2}, "its_peak": {"eV": 82, "Å²": 52.7}, "BEB_rate_coefficient_for_Maxwellian_electrons_m³_per_s": {"kT = 2 eV": 1.6e-15, "kT = 3 eV": 1.1e-14, "kT = 5 eV": 6.8e-14, "kT = 10 eV": 3.5e-13}, "agreement": "Its first level, at 8.12 eV, is 2% above ωB97M-V's vertical ionisation energy. Its peak is 19% above that on Hartree–Fock's levels, and its rate at kT = 3 eV is 23% above theirs."}, "in_ωB97M-V": {"dipole_moment_D": 0.02, "mean_polarisability_Å³": 36.4}, "atoms_in_ωB97X-D3(BJ)_Å": "Co 0.000 0.000 0.000; C 3.832 -1.595 0.251; C 2.382 -1.458 -0.148; O 1.800 -0.440 0.335; C 1.797 -2.418 -0.988; C 0.460 -2.369 -1.413; C -0.081 -3.457 -2.310; O -0.383 -1.472 -1.110; H 3.903 -1.608 1.349; H 4.295 -2.502 -0.160; H 4.382 -0.710 -0.103; H 2.415 -3.248 -1.328; H 0.685 -4.194 -2.583; H -0.496 -2.999 -3.221; H -0.910 -3.964 -1.791; C 0.461 3.035 2.805; C 0.157 1.669 2.239; O 0.289 1.581 0.981; C -0.231 0.629 3.099; C -0.529 -0.672 2.663; C -0.950 -1.720 3.665; O -0.484 -1.081 1.464; H -0.178 3.780 2.307; H 0.306 3.083 3.891; H 1.506 3.291 2.572; H -0.308 0.845 4.164; H -0.946 -1.340 4.695; H -0.273 -2.584 3.587; H -1.961 -2.071 3.407; C -3.774 1.444 -0.983; C -2.285 1.208 -1.069; O -1.815 0.479 -0.144; C -1.548 1.781 -2.117; C -0.163 1.612 -2.279; C 0.543 2.278 -3.436; O 0.595 0.932 -1.524; H -4.290 0.474 -1.037; H -4.140 2.100 -1.783; H -4.010 1.888 -0.004; H -2.080 2.392 -2.846; H -0.149 2.827 -4.089; H 1.075 1.513 -4.021; H 1.299 2.972 -3.037", "run_times": ["ωB97X-D3(BJ) relaxations of a neutral species, with its vibrations, and its single points in four functionals and with spin–orbit coupling, and its ions at that structure, its Hartree–Fock orbitals and its dipole in small fields, in PySCF (43 atoms): 7,322 s on 32 vCPUs (AMD EPYC).", "ωB97X-D3(BJ) single points of a neutral and its cation, with the neutral's Hartree–Fock orbitals and G0W0 levels, in PySCF (43 atoms): 5,816 s on 60 vCPUs (AMD EPYC)."]}